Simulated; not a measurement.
{"formula": "Al2SnSe4", "space_group": "Cccm", "property": "effective masses", "method": {"name": "r²SCAN+rVV10 without spin–orbit coupling or phonons, as the bare bands' conductivity masses, averaged over each edge's carriers at 300 K", "program": "The DFT code and BoltzTraP2 26.3.1", "known_error": "In our tests against HSE06 with spin–orbit coupling, r²SCAN's mean masses were 8% off for the electrons of 12 semiconductors and 13% off for the holes of nine, which were mostly too light."}, "notes": ["A carrier's mass is the harmonic mean over directions.", "The distance to the next band is the least at one k-point, among the states within 0.1 eV of the edge.", "Spin–orbit coupling on its heavy atoms can change the masses markedly.", "Coordinates of k are in the reciprocal axes of the conventional cell.", "The remaining notes are on the crystal's structure and ground state.", "The gap in r²SCAN+rVV10 is typically 20 to 30% too narrow, by our tests."], "structure": {"cell": {"a": 6.206, "b": 10.687, "c": 10.718}, "sites": [["Al", "8l", 0.0015, 0.2608, 0], ["Sn", "4a", 0, 0, 0.25], ["Se", "8k", 0.25, 0.25, 0.1713], ["Se", "8l", 0.2336, 0.9203, 0]], "relaxed_in": "r²SCAN+rVV10", "starting_structure": "a calculated one from the Alexandria database"}, "values": {"electron_mass_mₑ": 0.61, "electron_masses_by_direction_mₑ": {"along b": 0.41, "along c": 0.47, "along a": 2.9}, "electron_density_of_states_mass_mₑ": 0.93, "effective_density_of_conduction_states_at_300_K_per_cm3": 2.2e+19, "conduction_bottom_at": "zone-boundary point k = (0, 1, 0)", "distance_to_the_next_conduction_band_eV": 0.1, "hole_mass_mₑ": 0.57, "hole_masses_by_direction_mₑ": {"along c": 0.32, "along b": 0.56, "along a": 2.7}, "hole_density_of_states_mass_mₑ": 0.9, "effective_density_of_valence_states_at_300_K_per_cm3": 2.2e+19, "valence_top_at": "zone-boundary point k = (0, 1, 0)", "distance_to_the_next_valence_band_eV": 0.3}, "ground_state": {"method": "r²SCAN+rVV10", "program": "dft", "energy_above_hull_meV_per_atom": 27, "magnetic_order": "none"}, "run_times": {"this_property": ["r²SCAN+rVV10 single point with band energies, 6 runs (14 atoms, 32 k-points): from 8 s (bands at 32 k-points) to 32 s (bands at 320 k-points) on 16 vCPUs (AMD EPYC), summing to 2.1 min.", "BoltzTraP2, band interpolation and Boltzmann transport (14 atoms, 5 bands, 710 irreducible k-points): 13 s on 4 vCPUs (Intel Xeon).", "Together these used 34 vCPU-minutes."]}}